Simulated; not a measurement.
{"formula": "MgI2·2H2O", "space_group": "C2/m", "property": "refractive index and optical absorption", "method": {"name": "r²SCAN+rVV10 by independent particles, moved to HSE06's gap, without excitons, local fields, phonons or spin–orbit coupling", "program": "dft", "known_error": "In our tests on 54 crystals with direct gaps over 1.2 eV, it missed the refractive index measured below the gap by 3% on average, while Abbe numbers were about a quarter too high, and absorption near the edge was often only half the measured."}, "notes": ["Local fields would lower the index and the absorption most for light polarised perpendicular to its chains. If p, d or f levels of I form a band edge, spin–orbit coupling mixes them, which can shrink the spread between polarisations.", "The remaining notes are on the crystal's structure and ground state.", "The gap in r²SCAN+rVV10 is typically 20 to 30% too narrow, by our tests.", "With spin–orbit coupling a gap in r²SCAN+rVV10 is usually too narrow, so it needn't be nearer the real one than the gap without."], "caution": "Some of these results are doubtful; see the notes after them.", "structure": {"cell": {"a": 8.305, "b": 9.062, "c": 4.188, "beta": 100.15}, "sites": [["Mg", "2a", 0, 0, 0], ["O", "4g", 0, 0.2216, 0], ["H", "8j", 0.075, 0.2857, 0.1424], ["I", "4i", 0.2539, 0, 0.5719]], "relaxed_in": "r²SCAN+rVV10", "starting_structure": "a calculated one, made by putting other elements into a structure from the Materials Project or the Crystallography Open Database and relaxing it with the learned potential PET-OMat"}, "values": {"refractive_index_at_long_wavelengths": 1.81, "electronic_permittivity": 3.26, "refractive_index_at_589_nm": 1.85, "refractive_index_at_589_nm_by_polarisation": {"along b": 1.81, "at 38° from c": 1.82, "at 48° from a": 1.91}, "birefringence_at_long_wavelengths": 0.092, "birefringence_at_589_nm": 0.1, "abbe_number": 30, "onset_of_direct_absorption_at_1_per_μm_eV": 5.09, "onset_above_band_gap_eV": 0.17, "onset_of_direct_absorption_at_10_per_μm_eV": 5.79, "direct_absorption_at_589_nm_per_μm": 0, "efficiency_of_an_ideal_solar_cell_0.5_μm_thick_by_direct_absorption_percent": 0.0}, "ground_state": {"method": "r²SCAN+rVV10", "program": "dft", "energy_above_hull_meV_per_atom": 0, "magnetic_order": "none"}, "notes_on_the_results": {"notes": ["Every transition is moved up by 0.50 eV, which makes the least direct gap 4.98 eV, as in HSE06. The band gap in HSE06 is 4.92 eV, and without phonons nothing is absorbed between the two.", "The transition across r²SCAN+rVV10's least direct gap, at Γ, is allowed: its Kane energy 2|p|²/m is 3.16 eV, as a mean over polarisations.", "Some polarisation reaches 1 per μm at 5.00 eV, and at 5.38 eV all of them do, a spread of 0.38 eV. The first polarisation lies at 38° from a and the last at 49° from c, 90° apart.", "Up to 12 eV, the mean ε₂, smoothed by 0.1 eV, has a peak of 7.8 at 7.6 eV.", "Spin–orbit coupling, which is left out, narrows the least direct gap by 0.24 eV, and may move the onsets by as much.", "The onsets share the error of HSE06's gap. In our tests on crystals other than halides to which it gave 4 to 6 eV, HSE06 missed 14 measured band gaps by 0.4 eV on average, nearly always too narrow, and 28 edges of absorption by as much, either way."]}, "run_times": {"this_property": ["HSE06 single point with band energies (9 atoms, 36 k-points, bands at 3 k-points): 7 s on 16 vCPUs (AMD EPYC).", "r²SCAN+rVV10 single point with independent-particle optics (9 atoms, 120 k-points, 60-point k-mesh for the optics, 62 bands, k·p interpolation between the k-points): 32 s on 4 vCPUs (AMD EPYC).", "r²SCAN+rVV10 single point with independent-particle optics (9 atoms, 120 k-points, 1 k-point for the optics, 18 empty bands): 14 s on 4 vCPUs (AMD EPYC).", "Together these used 4.9 vCPU-minutes."]}}